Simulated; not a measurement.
{"material": "amorphous SiO₂/largely crystalline HfO₂ with an oxide layer of 75% Li and 25% Ga", "family": "dipole layers between amorphous silica and largely crystalline hafnia", "design": {"dopant": "Li", "codopant": "Ga", "share": 25}, "added_cations_1e14_per_cm2": {"Ga": 1.81, "Li": 5.44}, "method": "Learned potentials made this structure. NEP89 quenched the two films, and PET-MAD relaxed them, and then, with every mass set to 25 u, melted the middle of the stack at 5000 K, held it at 3200 K for 4.5 ps, cooled it to 1400 K in 9 ps and then to 100 K, and relaxed it. r²SCAN at 500 eV (PAW, Γ point, dipole correction) then relaxed it for up to 12 steps, towards 0.12 eV/Å. Atoms tagged 0 stayed where the potentials put them, and those tagged 2 moved as one body. The undoped stacks' and crystalline oxides' values were calculated beforehand in the DFT code, with the same PAW files. A threshold shift is the vacuum step of a blank, which is the same stack with a layer of HfO₂, less this stack's.", "check_against_measurements": "This method missed its check: for six elements, differences between mean shifts were 0.32 V off, where 0.25 was allowed and predicting no change gives 0.44. That supports a large change's direction, and not its size. The other quantities are unchecked. No measured shift was compared for Ga. No measured shift was compared for Li.", "limits": "There is no silicon channel, gate metal or fixed charge, and the layer was put at the interface by hand. The potentials have no explicit long-range electrostatics. PET-MAD's energies favour large dipoles more than r²SCAN's do, so it probably exaggerates differences between layers. The slab's free faces can set its gap. The melt's height is fixed by an assumed volume for each oxide, which the added thickness mostly repeats.", "note": "This is one small glass. Its step scatters from glass to glass by 0.6 to 1.2 V, depending on the layer, so only the mean of many is a prediction. A state's shares are as the DFT code divides it among the atoms, and another division would give other shares.", "zero_of_the_shifts": "The blank only adds HfO₂ to HfO₂, which should shift nothing, yet its vacuum step lies 0.26 ± 0.05 V from that of the stack with no layer, for an unknown cause. So the zero of these shifts is unsure by about that much, and those from the blank were mostly more negative than the measured ones.", "threshold_shift_of_all_cells_V": {"mean": -0.715, "standard_error": 0.075, "cells": 126, "mean_from_the_stack_with_no_layer": -0.449}, "r2SCAN": {"vacuum_step_hafnia_less_silica_eV": -1.447, "slab_gap_eV": 4.173, "highest_filled_state_shares": {"O": 0.94, "Si": 0.0, "Hf": 0.03, "Ga": 0.0, "Li": 0.03}, "lowest_empty_state_shares": {"O": 0.43, "Si": 0.0, "Hf": 0.56, "Ga": 0.0, "Li": 0.01}, "threshold_shift_V": 0.431, "largest_force_left_eV_per_angstrom": 0.09, "dopants": {"Ga": {"effective_coordination_number": 4.31, "oxygen_bond_angstrom": 1.879, "share_of_its_oxygens_on_Si": 0.62, "share_of_its_oxygens_on_Hf": 0.5}, "Li": {"effective_coordination_number": 3.47, "oxygen_bond_angstrom": 2.011, "share_of_its_oxygens_on_Si": 0.43, "share_of_its_oxygens_on_Hf": 0.67}}, "Si_O_Si_bridges": 42, "oxygens_on_one_Si": 12, "O_O_bonds": 0}, "structure_from_the_learned_potentials": {"cell_angstrom": [10.5, 10.5, 28.0], "elements": "O Si O O O Si Si Si Si O O Si O O O O Si O O O O O O Si O Si O O O O O Si O O O O Si O O Si O O Si O Si Si O O O Si Si Si Si O Si Si O Si O O O Si Si O O O O O O O O O O Hf O O O Hf Hf Hf O O O Hf O O O O Hf Hf Hf Hf O Hf Hf O O O O O Hf Hf O O O Hf Hf Hf O O O O O O O Hf O O O O O O O Hf O O Hf Hf Hf O O Hf O O O O Hf O O O O O O Hf Ga O O Li Ga Li O Li O Li Li O Li O", "tags": "10011101111111000001100011010111011110101011100001010001110100000111000122221112212121111111212211222121222122221112111221121212211122112211221211111111111111", "positions_angstrom": [[5.264, 8.776, 12.44], [4.524, 10.298, 5.955], [1.972, 4.996, 6.501], [3.263, 0.128, 9.727], [1.574, 4.852, 10.779], [4.312, 3.019, 12.288], [3.104, 3.962, 7.072], [7.988, 6.558, 11.249], [6.132, 9.12, 11.123], [0.766, 8.288, 10.644], [4.428, 6.604, 13.683], [4.006, 8.072, 13.232], [2.19, 2.485, 9.985], [7.382, 2.587, 10.219], [4.598, 0.019, 7.593], [3.506, 0.895, 5.292], [0.924, 6.164, 6.966], [7.426, 4.479, 6.348], [9.435, 8.549, 8.665], [9.498, 3.921, 11.812], [6.596, 0.169, 11.197], [1.912, 10.171, 6.897], [0.801, 6.593, 8.536], [9.848, 1.529, 6.3], [8.049, 6.407, 12.859], [2.033, 2.848, 14.117], [3.828, 8.836, 5.731], [8.742, 1.302, 12.199], [4.62, 3.964, 6.404], [3.748, 1.565, 11.859], [2.692, 8.232, 12.186], [10.351, 7.514, 9.528], [3.237, 8.404, 8.25], [5.835, 2.891, 12.802], [0.453, 9.226, 13.257], [0.505, 5.769, 12.94], [2.632, 1.127, 10.772], [7.57, 10.186, 7.548], [7.64, 2.002, 14.514], [2.565, 8.672, 6.775], [7.308, 8.016, 10.971], [9.697, 3.078, 6.706], [6.078, 2.331, 14.334], [3.569, 9.02, 14.459], [1.332, 9.164, 11.917], [2.15, 1.126, 6.175], [9.974, 0.565, 7.613], [9.91, 5.659, 6.582], [6.497, 2.114, 6.936], [2.791, 4.005, 10.011], [7.138, 0.727, 6.365], [7.868, 1.16, 10.886], [8.919, 4.444, 7.054], [8.658, 4.427, 8.673], [4.135, 9.626, 8.878], [7.346, 4.098, 9.598], [5.273, 8.95, 9.761], [0.497, 4.428, 12.013], [6.092, 4.233, 8.55], [1.504, 0.226, 11.487], [2.488, 2.455, 7.071], [8.942, 10.105, 8.431], [6.124, 3.7, 7.007], [1.508, 7.546, 6.292], [8.492, 1.073, 5.52], [7.135, 5.299, 10.666], [8.768, 0.302, 9.847], [9.404, 6.576, 10.442], [3.309, 4.565, 8.537], [6.03, 0.002, 5.419], [0.724, 1.404, 5.442], [4.066, 4.032, 11.041], [3.704, 2.814, 20.89], [5.454, 3.931, 21.171], [0.208, 5.341, 20.689], [5.448, 5.302, 22.64], [2.038, 4.293, 18.963], [7.069, 0.129, 18.524], [7.104, 5.7, 18.475], [7.207, 1.348, 22.281], [7.205, 0.091, 20.699], [9.355, 7.026, 15.389], [1.953, 0.052, 22.653], [5.529, 2.952, 17.388], [7.202, 8.065, 20.882], [7.37, 1.544, 17.088], [2.097, 9.35, 19.068], [0.2, 8.281, 17.707], [0.244, 0.002, 14.808], [3.64, 0.353, 18.621], [1.89, 2.979, 17.439], [3.559, 0.242, 15.384], [3.693, 5.342, 20.69], [8.78, 2.885, 16.215], [8.958, 3.93, 21.174], [8.951, 5.304, 22.641], [3.853, 4.214, 17.072], [1.72, 3.574, 15.492], [8.96, 0.052, 22.651], [5.455, 0.052, 22.654], [5.452, 9.182, 21.181], [3.743, 5.472, 18.586], [3.701, 0.09, 20.697], [6.955, 9.292, 17.013], [0.207, 2.815, 20.892], [3.698, 6.593, 22.275], [1.955, 3.932, 21.178], [0.431, 10.204, 18.299], [0.206, 0.092, 20.693], [0.201, 8.066, 20.885], [5.458, 2.495, 22.701], [1.947, 7.745, 22.704], [8.939, 9.855, 18.924], [5.409, 6.726, 19.014], [5.416, 1.431, 18.775], [3.706, 1.345, 22.281], [5.452, 4.189, 19.028], [7.519, 4.043, 17.417], [9.017, 4.197, 14.618], [1.957, 2.494, 22.708], [5.452, 7.742, 22.703], [3.658, 1.738, 16.935], [5.275, 0.958, 14.664], [7.2, 6.595, 22.27], [1.478, 10.327, 16.393], [7.197, 5.341, 20.685], [5.256, 8.041, 17.497], [8.953, 9.183, 21.177], [0.207, 1.344, 22.281], [1.834, 1.338, 18.66], [2.149, 1.223, 14.266], [8.807, 8.045, 16.904], [7.209, 2.816, 20.887], [8.948, 7.745, 22.702], [8.748, 6.731, 18.553], [9.296, 9.902, 15.985], [1.95, 9.183, 21.178], [3.7, 8.066, 20.891], [5.426, 9.393, 19.091], [3.499, 3.471, 13.637], [1.951, 5.303, 22.652], [8.956, 2.495, 22.708], [10.354, 2.665, 17.365], [0.201, 6.597, 22.275], [9.441, 5.902, 14.001], [10.06, 1.831, 14.687], [6.72, 6.791, 16.797], [7.483, 0.182, 15.585], [9.091, 2.721, 13.271], [1.799, 6.608, 11.747], [3.46, 7.011, 17.373], [4.085, 4.811, 15.077], [4.017, 9.651, 17.027], [2.103, 8.296, 17.192], [10.481, 6.868, 19.165], [1.15, 3.145, 12.796], [6.293, 6.404, 13.699], [5.684, 3.47, 15.398]]}, "structure_after_r2SCAN": {"cell_angstrom": [10.5, 10.5, 28.0], "elements": "O Si O O O Si Si Si Si O O Si O O O O Si O O O O O O Si O Si O O O O O Si O O O O Si O O Si O O Si O Si Si O O O Si Si Si Si O Si Si O Si O O O Si Si O O O O O O O O O O Hf O O O Hf Hf Hf O O O Hf O O O O Hf Hf Hf Hf O Hf Hf O O O O O Hf Hf O O O Hf Hf Hf O O O O O O O Hf O O O O O O O Hf O O Hf Hf Hf O O Hf O O O O Hf O O O O O O Hf Ga O O Li Ga Li O Li O Li Li O Li O", "tags": "10011101111111000001100011010111011110101011100001010001110100000111000122221112212121111111212211222121222122221112111221121212211122112211221211111111111111", "positions_angstrom": [[5.344, 8.819, 12.424], [4.524, 10.298, 5.955], [1.972, 4.996, 6.501], [3.292, 0.16, 9.726], [1.62, 4.981, 10.712], [4.424, 3.142, 12.222], [3.104, 3.962, 7.072], [8.017, 6.608, 11.227], [6.186, 9.168, 11.096], [0.812, 8.371, 10.62], [4.429, 6.783, 13.769], [4.05, 8.241, 13.244], [2.226, 2.549, 10.014], [7.402, 2.612, 10.204], [4.598, 0.019, 7.593], [3.506, 0.895, 5.292], [0.924, 6.164, 6.966], [7.426, 4.479, 6.348], [9.435, 8.549, 8.665], [9.568, 4.064, 11.758], [6.663, 0.209, 11.205], [1.912, 10.171, 6.897], [0.801, 6.593, 8.536], [9.848, 1.529, 6.3], [8.08, 6.516, 12.844], [2.159, 3.108, 14.059], [3.828, 8.836, 5.731], [8.837, 1.416, 12.159], [4.62, 3.964, 6.404], [3.875, 1.673, 11.807], [2.756, 8.348, 12.169], [10.386, 7.55, 9.531], [3.237, 8.404, 8.25], [5.961, 3.072, 12.697], [0.527, 9.345, 13.259], [0.572, 6.0, 12.83], [2.716, 1.197, 10.773], [7.57, 10.186, 7.548], [7.81, 2.295, 14.428], [2.565, 8.672, 6.775], [7.349, 8.06, 10.91], [9.697, 3.078, 6.706], [6.244, 2.602, 14.247], [3.651, 9.308, 14.384], [1.376, 9.25, 11.903], [2.15, 1.126, 6.175], [9.974, 0.565, 7.613], [9.91, 5.659, 6.582], [6.497, 2.114, 6.936], [2.812, 4.071, 10.01], [7.138, 0.727, 6.365], [7.927, 1.205, 10.881], [8.919, 4.444, 7.054], [8.658, 4.427, 8.673], [4.135, 9.626, 8.878], [7.35, 4.123, 9.597], [5.29, 8.983, 9.759], [0.546, 4.626, 11.958], [6.092, 4.233, 8.55], [1.585, 0.322, 11.515], [2.488, 2.455, 7.071], [8.942, 10.105, 8.431], [6.124, 3.7, 7.007], [1.508, 7.546, 6.292], [8.492, 1.073, 5.52], [7.164, 5.341, 10.656], [8.797, 0.315, 9.844], [9.451, 6.615, 10.453], [3.309, 4.565, 8.537], [6.03, 0.002, 5.419], [0.724, 1.404, 5.442], [4.114, 4.15, 10.993], [3.96, 3.249, 20.806], [5.71, 4.366, 21.088], [0.463, 5.776, 20.606], [5.703, 5.737, 22.556], [2.276, 4.68, 18.881], [7.314, 0.496, 18.44], [7.336, 6.054, 18.363], [7.463, 1.783, 22.197], [7.461, 0.526, 20.615], [9.554, 7.329, 15.302], [2.209, 0.487, 22.569], [5.762, 3.319, 17.288], [7.458, 8.5, 20.798], [7.608, 1.865, 16.99], [2.348, 9.735, 18.981], [0.426, 8.642, 17.638], [0.45, 0.258, 14.713], [3.883, 0.723, 18.529], [2.11, 3.332, 17.375], [3.735, 0.539, 15.315], [3.948, 5.777, 20.606], [9.006, 3.19, 16.135], [9.214, 4.365, 21.09], [9.207, 5.739, 22.557], [4.08, 4.564, 16.988], [1.903, 3.888, 15.416], [9.216, 0.487, 22.567], [5.711, 0.488, 22.57], [5.708, 9.618, 21.097], [3.984, 5.836, 18.498], [3.957, 0.525, 20.613], [7.205, 9.624, 16.96], [0.463, 3.25, 20.808], [3.954, 7.028, 22.191], [2.211, 4.367, 21.094], [0.67, 10.58, 18.211], [0.462, 0.527, 20.609], [0.456, 8.501, 20.801], [5.714, 2.93, 22.617], [2.203, 8.18, 22.621], [9.188, 10.252, 18.857], [5.667, 7.106, 18.943], [5.654, 1.815, 18.663], [3.962, 1.78, 22.197], [5.699, 4.576, 18.932], [7.74, 4.376, 17.315], [9.223, 4.461, 14.566], [2.213, 2.929, 22.624], [5.708, 8.177, 22.619], [3.852, 2.077, 16.834], [5.46, 1.229, 14.613], [7.455, 7.03, 22.186], [1.684, 10.658, 16.317], [7.453, 5.776, 20.602], [5.493, 8.398, 17.436], [9.208, 9.618, 21.093], [0.462, 1.778, 22.197], [2.077, 1.714, 18.594], [2.292, 1.488, 14.197], [9.041, 8.374, 16.815], [7.464, 3.251, 20.803], [9.204, 8.18, 22.618], [8.989, 7.068, 18.459], [9.511, 10.221, 15.91], [2.206, 9.618, 21.094], [3.956, 8.5, 20.807], [5.663, 9.789, 19.01], [3.645, 3.65, 13.565], [2.207, 5.738, 22.568], [9.212, 2.93, 22.624], [10.582, 2.957, 17.287], [0.456, 7.032, 22.191], [9.554, 6.163, 13.946], [10.237, 2.076, 14.591], [6.93, 7.126, 16.697], [7.698, 0.477, 15.518], [9.208, 2.879, 13.19], [1.976, 6.708, 11.67], [3.701, 7.375, 17.304], [4.144, 5.104, 14.979], [4.257, 9.998, 16.945], [2.323, 8.627, 17.118], [10.723, 7.268, 19.088], [1.26, 3.395, 12.757], [6.33, 6.557, 13.724], [5.868, 3.776, 15.279]]}, "run_times": ["melt and quench of 2 cells with the learned potential PET-MAD, 64 runs (158 atoms): 2,067 to 6,569 s each on 4 vCPUs (AMD EPYC, Intel Xeon).", "r²SCAN relaxation, 126 runs (158 atoms): 96 to 869 s each on 16 vCPUs (AMD EPYC, Intel Xeon).", "HSE06 single point, 4 runs (158 atoms): 362 to 880 s each on 16 vCPUs (AMD EPYC, Intel Xeon)."]}